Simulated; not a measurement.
{"formula": "Mn2CoAl", "space_group": "F-43m", "property": "dilute substitutional solute", "of": {"solute": "Ru"}, "method": {"name": "r²SCAN supercell, relaxed in a fixed cell and corrected for its strain", "program": "dft", "known_error": "In pure non-magnetic metals, plain r²SCAN missed 22 measured heats of solution by 0.13 eV on average and up to 0.5, 32 changes of volume by 0.6 Å³ and up to 3.8, with transition metals' the worst, and 18 bindings with a vacancy by 0.07 eV and up to 0.2, and all three heats at saturation were 0.3 to 0.7 eV too high; no compound was checked; no magnet was checked in this functional."}, "notes": ["One atom of Ru took the place of one of Co or Mn or Al in a ferrimagnetic supercell of 64 atoms that repeats every 10.1 Å, and the atoms were relaxed in the fixed cell. Each of four unlike sites was calculated.", "An element's sites are numbered in the order in which the structure lists them.", "The remaining notes are on the crystal's structure and ground state.", "A real form can lie above another if it is made at high pressure or temperature. DFT can also misrank two forms, as r²SCAN puts rutile above anatase, and hcp Co above bcc.", "r²SCAN puts the magnetic metals Cr, Fe and Co too low in energy beside many of their compounds, so one that has been made can seem unstable, most of all where that element is among its competing phases.", "r²SCAN can give a metal moments that are too large, or that the real one lacks, and can choose the wrong order.", "r²SCAN's large moments on Mn made several metals' volumes over 5% too large in our tests."], "caution": "The crystal's structure or ground state is in some doubt; see the notes after the results.", "values": {"replaces": "Co", "heat_of_solution_from_its_element_eV": -0.93, "chemical_potential_of_the_replaced_atom_for_that_heat_from_its_element_eV": -0.51, "heat_of_solution_at_saturation_eV": 0.25, "change_of_volume_Å3_per_solute_atom": 5.4}, "structure": {"cell": {"a": 5.838}, "sites": [["Mn", "4a", 0, 0, 0], ["Mn", "4c", 0.25, 0.25, 0.25], ["Co", "4b", 0.5, 0.5, 0.5], ["Al", "4d", 0.75, 0.75, 0.75]], "relaxed_in": "r²SCAN", "starting_structure": "a calculated one from the Materials Project"}, "ground_state": {"method": "r²SCAN", "program": "dft", "energy_above_hull_meV_per_atom": 29, "magnetic_order": "ferrimagnetic"}, "notes_on_the_results": {"notes": ["Its heat of solution on Co is −0.93 eV, counted from hcp Ru (space group P6_3/mmc), so dissolving it gives off heat. By these energies the host lies above a mixture of other phases, and so can't grow in equilibrium. The conditions that those would set stand in for its growth, with a chemical potential, counted from the element at 0 K, of −0.51 eV for Co. The heat would be −0.69 eV on Mn1, 1.00 eV on Mn2 and 1.14 eV on Al. At saturation the heat on Co is 0.25 eV, with chemical potentials, counted from the elements at 0 K, of −1.18 eV for Ru and −0.51 eV for Co, in equilibrium with solid CoAl from the Materials Project, solid MnAl from the Materials Project, solid Mn₂Co from our own calculations and solid RuAl₂ from the Materials Project. That heat depends on how stable solid Mn₂Co really is, for which only a predicted structure was used. The higher the heat at saturation, the less dissolves. The host lies 23 meV per atom above its competing phases of other formulas, and is taken as level with them for the chemical potentials, which is a convention: setting them by the host and some of those phases could move a heat by many times that much.", "With the Ru on Co, relaxing moves the nearest atoms: 10 Mn by 0.03 Å outwards on average; 4 Al by 0.03 Å outwards. The Ru stays on the site, and as nearest neighbours has 4 Al at 2.56 Å and 10 Mn at 2.61 to 2.91 Å. By the cell's stress and the host's bulk modulus, each atom of Ru would swell the crystal by 5.4 Å³, or 43% of a mean atom's volume. The Ru has next to no moment. It changes the crystal's net moment by −0.79 μB.", "On Mn1 the Ru would change the volume by +3.1 Å³, and has 4 Al at 2.49 Å, 4 Mn at 2.54 Å and 6 Co at 2.94 Å. On Mn2 it would change the volume by +3.2 Å³, and has 4 Mn at 2.55 Å, 4 Co at 2.56 Å and 6 Al at 2.89 Å. On Al it would change the volume by +8.3 Å³, and has 10 Mn at 2.53 to 2.89 Å and 4 Co at 2.55 Å.", "No site between the atoms was calculated. Each cell was relaxed again after the Ru had been pushed 0.3 Å off its place, so that no symmetry could hold it. That gained no more than 0.02 eV. A lower form may still have been missed. Zero-point motion and the entropy of vibrations are left out.", "The remaining notes are on the crystal's structure and ground state.", "The crystal lies 29 meV per atom above another structure of this formula, one from our own calculations in space group Fm-3m."]}, "run_times": {"this_property": ["Choice of a supercell: 2 s on 16 vCPUs (Intel Xeon).", "r²SCAN single point, 3 runs (4 atoms, 3,456 k-points, spin-polarised): 8 to 15 s each on 4 vCPUs, summing to 37 s.", "r²SCAN single point, 12 runs (64 atoms, spin-polarised): from 28 s (3×3×3 k-mesh) to 2.3 min (6×6×6 k-mesh) on 16 vCPUs (AMD EPYC), summing to 13 min.", "r²SCAN relaxation in a fixed cell, 12 runs (64 atoms, 3×3×3 k-mesh, spin-polarised): from 28 s to 3.5 min (both of those: 5 steps) on 16 vCPUs, summing to 17 min.", "Together these used 8.0 vCPU-hours.", "Its runs, timed or not, include those on the perfect crystal, but not any shared ones behind its elements' energies and its competing phases."]}}